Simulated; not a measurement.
{"formula": "LaYPd4Sn2", "space_group": "P-6m2", "property": "relaxed structure and formation energy", "method": {"name": "r²SCAN", "program": "dft", "known_error": "On alloys and other crystals with few anions or none in our tests, it missed measured formation enthalpies by 0.05 eV per atom and volumes by 1.5% on average. Its competing phases and elements may have used any of our builds. Put on one zero, their energies agreed within 0.13 meV per atom in nine of ten, but about one magnetic run in fifty ended in another state."}, "notes": ["A learned potential took the relaxation's first steps, and DFT finished it. No distortion of lower symmetry was looked for, except any that an order of spins or orbitals brings, so the crystal may be unstable against one.", "The values with spin–orbit coupling rest on a further run, with no atom moved. All the others leave it out.", "The hull is built from a list of measured and predicted phases of these elements, in the same method. Most of those were relaxed by a learned potential and then loosely by DFT, which in a few left the potential's cell as it was.", "In our tests the cohesive energies of 22 transition metals missed by 0.4 eV per atom on average, and a compound carries its elements' errors in proportion.", "The states at the Fermi level are averaged over about 0.1 eV.", "A label such as Pd1 counts that element's sites, in the structure's order.", "r²SCAN puts grey tin, the reference for Sn, about 0.1 eV per atom too far below white tin, the metal (against the real difference in Mehl et al., arXiv:2010.07168). So a metal's formation energy can be about 0.1 eV too high for each Sn atom, as our fit to measured intermetallics also finds, with a wide scatter. That changes its energy above the hull only where elemental Sn is a competing phase."], "values": {"formation_energy_eV_per_atom": -0.887, "energy_above_hull_meV_per_atom": 19, "cohesive_energy_eV_per_atom": 4.76, "band_gap_eV": 0.0, "states_at_fermi_level_per_eV_per_atom": 0.52, "unenhanced_sommerfeld_coefficient_mJ_per_K2_per_mol_of_atoms": 1.21, "density_g_per_cm3": 8.77, "volume_Å3_per_atom": 21.08, "magnetic_order": "none", "formation_energy_with_spin_orbit_eV_per_atom": -0.884, "band_gap_with_spin_orbit_eV": 0.0, "states_at_fermi_level_with_spin_orbit_per_eV_per_atom": 0.52, "dimensions_of_bonding": 3, "is_polar": false, "nearest_neighbours_Å": {"Pd–Sn": 2.74, "Y–Pd": 2.95, "La–Pd": 3.09}, "neighbours": {"La": "8 Pd (2 at 3.09 and 6 at 3.12 Å) and 6 Sn at 3.61 Å", "Y": "8 Pd (2 at 2.95 and 6 at 3.05 Å) and 6 Sn at 3.41 Å", "Pd1": "3 Sn at 2.74 Å, 4 Pd (1 at 2.97 and 3 at 3.04 Å), 3 Y at 3.05 Å and 1 La at 3.09 Å", "Pd2": "3 Sn at 2.79 Å, 1 Y at 2.95 Å, 4 Pd (3 at 3.04 and 1 at 3.24 Å) and 3 La at 3.12 Å", "Sn": "6 Pd (3 at 2.74 and 3 at 2.79 Å), 3 Y at 3.41 Å and 3 La at 3.61 Å"}, "lowest_mixture_of_other_formulas": [{"formula": "LaPd2Sn", "space_group": "Pnma", "share_of_atoms": 0.5, "formation_energy_eV_per_atom": -0.9, "structure_is_from": "Alexandria"}, {"formula": "YPd2Sn", "space_group": "P6_3/mmc", "share_of_atoms": 0.5, "formation_energy_eV_per_atom": -0.913, "structure_is_by_analogy": true}], "energy_above_that_mixture_meV_per_atom": 19}, "structure": {"cell": {"a": 4.613, "c": 9.151}, "sites": [["La", "1a", 0, 0, 0], ["Y", "1d", "1/3", "2/3", 0.5], ["Pd", "2g", 0, 0, 0.338], ["Pd", "2h", "1/3", "2/3", 0.1773], ["Sn", "2i", "2/3", "1/3", 0.2668]], "relaxed_in": "r²SCAN", "before_relaxation": {"source": "a calculated one from the Open Quantum Materials Database", "space_group": "P-6m2", "cell": {"a": 4.626, "c": 9.178}, "sites": [["La", "1a", 0, 0, 0], ["Y", "1d", "1/3", "2/3", 0.5], ["Pd", "2g", 0, 0, 0.3389], ["Pd", "2h", "1/3", "2/3", 0.175], ["Sn", "2i", "2/3", "1/3", 0.2623]]}}, "notes_on_the_results": {"notes": ["The formation energy is relative to double hcp La, hcp Y (ferromagnetic in r²SCAN, unlike the real metal; the moments lower that metal by about 40 meV per Y atom), fcc Pd (ferromagnetic in r²SCAN, unlike the real metal; the moments lower that metal by about 10 meV per Pd atom) and grey Sn.", "The YPd₂Sn in the mixture lies 28 meV per atom below a measured form, which is in space group Fm-3m (COD 1523938).", "Another structure of this formula, one built by analogy with a form of ErYPd₄Sn₂, in space group R-3m, lies 24 meV per atom above the crystal.", "No lower state came from starting with parallel spins."]}, "run_times": {"relaxation_and_ground_state": ["The learned potential PET-MAD, first guess at the structure, which DFT may not use (8 atoms): 14 s on 4 vCPUs (AMD EPYC).", "r²SCAN single point, 5 runs (8 atoms): from 9 s (256 k-points, light settings) to 25 s (726 k-points) on 4 vCPUs (AMD EPYC), summing to 88 s.", "r²SCAN relaxation (8 atoms, 256 k-points, 4 steps): 18 s on 4 vCPUs (AMD EPYC).", "r²SCAN relaxation (8 atoms, 726 k-points, 4 steps): 14 s on 16 vCPUs (AMD EPYC).", "r²SCAN single point with band energies (8 atoms, 405 k-points, bands at 114 k-points): 31 s on 4 vCPUs (AMD EPYC).", "r²SCAN single point with density of states (8 atoms, 196 k-points, 1,568-point k-mesh for the density of states): 27 s on 4 vCPUs (AMD EPYC).", "r²SCAN+SOC single point with density of states (8 atoms, 196 k-points, 1,568-point k-mesh for the density of states): 21 s on 16 vCPUs (AMD EPYC).", "Together these used 21 vCPU-minutes."]}}